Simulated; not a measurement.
{"formula": "Ag3Cu2F7", "space_group": "I4/mmm", "property": "phonon spectrum", "method": {"name": "harmonic phonons by finite displacements in r²SCAN", "program": "Our DFT code for the forces and phonopy 4.13 for the interpolation, with our own scripts for the force constants and sums", "known_error": "In our tests of r²SCAN, 11 of 136 crystals with a measured structure had an imaginary mode, and in 7 crystals whose lowest mode was at 20i to 73i cm⁻¹, VASP's lay within 9 cm⁻¹ of it."}, "notes": ["The force constants are from frozen waves at 4 distinct wavevectors, on a superlattice that is at least 8 Å across.", "The electrons are smeared by 0.15 eV, which weakens any anomaly that comes from the Fermi surface.", "The zone's boundary is listed only where a wave doubles the cell.", "The k-points can move a metal's low modes far: in our tests a denser mesh raised one by half in one metal, and made a large imaginary one real in another.", "The spectrum is that of this magnetic state, and weak moments that the real metal lacks could hide an instability.", "The dispersion's lines are in the reciprocal axes of the conventional cell, and run from Γ up to the wave that doubles the primitive cell. A point with * is interpolated, which is least sure for the lowest branches, and can make a real mode imaginary. On a superlattice under 10 Å across, a low mode with * can be off by half or more, as one was in our test of HfVGe.", "A negative frequency is an imaginary one.", "Wavevectors q are in the reciprocal axes of the conventional cell.", "The remaining notes are on the crystal's structure and ground state.", "Without a U, r²SCAN can turn an insulating oxide or halide with moments into a metal.", "r²SCAN can give a metal moments that are too large, or that the real one lacks, and can choose the wrong order."], "caution": "Some of these results are doubtful; see the notes after them.", "values": {"has_imaginary_modes": true, "most_imaginary_frequency_cm-1": -704, "most_imaginary_at": "q = (1/2, 1/2, 0)", "highest_frequency_cm-1": 519, "optical_frequencies_at_gamma_cm-1": [34, 34, 40, 40, 57, 57, 77, 83, 83, 107, 107, 109, 109, 112, 140, 140, 140, 157, 159, 178, 178, 182, 201, 201, 240, 291, 376, 449, 449, 452, 452, 466, 507], "frequencies_at_zone_boundary_cm-1": {"q = (1/2, 1/2, 0)": [-704, -702, -96, -93, -91, -90, -38, 30, 53, 54, 54, 56, 57, 64, 64, 83, 95, 130, 143, 163, 182, 192, 223, 226, 228, 232, 248, 249, 249, 266, 266, 333, 382, 432, 444, 508], "q = (1/2, 0, 1/2)": [-87, 41, 42, 45, 49, 53, 54, 57, 57, 68, 71, 74, 94, 106, 121, 124, 130, 134, 150, 160, 168, 188, 188, 201, 206, 209, 220, 241, 249, 270, 300, 387, 437, 447, 449, 507], "q = (0, 0, 1)": [12, 12, 30, 30, 45, 45, 58, 58, 66, 74, 74, 79, 98, 108, 108, 115, 115, 119, 141, 141, 157, 159, 173, 173, 186, 203, 203, 248, 296, 401, 429, 449, 449, 452, 452, 519]}, "dispersion_cm-1": {"(ζ, 0, 0)": {"ζ = 0": [0, 0, 0, 34, 34, 40, 40, 57, 57, 77, 83, 83, 107, 107, 109, 109, 112, 140, 140, 140, 157, 159, 178, 178, 183, 201, 201, 240, 291, 376, 449, 449, 452, 452, 466, 507], "ζ = 1/2*": [-87, 41, 42, 45, 45, 53, 56, 57, 57, 68, 70, 75, 94, 107, 120, 126, 130, 131, 150, 163, 167, 188, 189, 197, 206, 211, 220, 240, 252, 269, 300, 387, 437, 447, 449, 507], "ζ = 1": [12, 12, 30, 30, 45, 45, 58, 58, 66, 74, 74, 79, 98, 108, 108, 115, 115, 119, 141, 141, 157, 159, 173, 173, 186, 203, 203, 248, 296, 401, 429, 449, 449, 452, 452, 519]}, "(ζ, ζ, 0)": {"ζ = 0": [0, 0, 0, 34, 34, 40, 40, 57, 57, 77, 83, 83, 107, 107, 109, 109, 112, 140, 140, 140, 157, 159, 178, 178, 183, 201, 201, 240, 291, 376, 449, 449, 452, 452, 466, 507], "ζ = 1/4*": [-350, -349, -52, 21, 26, 37, 48, 50, 51, 53, 58, 67, 68, 81, 85, 101, 103, 128, 144, 156, 184, 186, 188, 208, 212, 218, 227, 237, 261, 267, 270, 366, 442, 480, 486, 511], "ζ = 1/2": [-704, -702, -96, -93, -91, -90, -38, 30, 53, 54, 54, 56, 57, 64, 64, 83, 95, 130, 143, 163, 182, 192, 223, 226, 228, 232, 248, 249, 249, 266, 266, 333, 382, 432, 444, 508]}, "(0, 0, ζ)": {"ζ = 0": [0, 0, 0, 34, 34, 40, 40, 57, 57, 77, 83, 83, 107, 107, 109, 109, 112, 140, 140, 140, 157, 159, 178, 178, 183, 201, 201, 240, 291, 376, 449, 449, 452, 452, 466, 507], "ζ = 1/2*": [8, 8, 32, 32, 40, 43, 43, 58, 58, 78, 78, 78, 107, 107, 109, 113, 113, 129, 140, 140, 157, 159, 176, 176, 183, 202, 202, 246, 293, 384, 449, 449, 450, 452, 452, 514], "ζ = 1": [12, 12, 30, 30, 45, 45, 58, 58, 66, 74, 74, 79, 98, 108, 108, 115, 115, 119, 141, 141, 157, 159, 173, 173, 186, 203, 203, 248, 296, 401, 429, 449, 449, 452, 452, 519]}}, "density_of_states": {"bin_width_cm-1": 40, "percent_of_modes": [5, 22, 10, 10, 9, 11, 6, 2, 1, 3, 3, 6, 3], "percent_imaginary": 9.8}, "mean_frequency_cm-1": null, "zero_point_energy_meV_per_atom": null, "vibrational_entropy_J_per_K_mol_atoms": null, "isochoric_heat_capacity_J_per_K_mol_atoms": null}, "structure": {"cell": {"a": 4.031, "c": 19.223}, "sites": [["Ag", "2a", 0, 0, 0], ["Ag", "4e", 0, 0, 0.1826], ["Cu", "4e", 0, 0, 0.3999], ["F", "2b", 0, 0, 0.5], ["F", "4e", 0, 0, 0.3005], ["F", "8g", 0, 0.5, 0.0965]], "relaxed_in": "r²SCAN", "starting_structure": "a calculated one from the Alexandria database"}, "ground_state": {"method": "r²SCAN", "program": "our DFT code", "energy_above_hull_meV_per_atom": 51, "magnetic_order": "antiferromagnetic"}, "notes_on_the_results": {"notes": ["The imaginary modes weren't calculated again with more k-points, although too few can make one where the bands are steep.", "There are imaginary modes at 2 of the 4 wavevectors that were calculated. The lowest calculated mode is 704i cm⁻¹ at q = (1/2, 1/2, 0). It has 100% of its kinetic energy on F, and moves the atoms mostly perpendicular to c. F moves furthest. So in r²SCAN the crystal would distort at 0 K, but that functional can invent such a mode in a magnetic metal. In our test it gave a stable ferromagnet (hcp Co) a mode of about 250i cm⁻¹ in two codes, where PBEsol has a real one at 266 cm⁻¹.", "The sums over the modes don't count as values, since they need every mode to be real. With every imaginary mode, which is 9.8% of all, taken as a real one of the same size, the sums over the zone give a mean frequency of 187 cm⁻¹, a zero-point energy of 34.8 meV per atom, and at 298 K an entropy of 36.7 and a heat capacity of 22.7 J/(K·mol of atoms). The lowest gap in the spectrum runs from 487 to 505 cm⁻¹.", "It's calculated as a metal, without LO–TO splitting, so if the real crystal has a gap, the top of each band of modes may be too low.", "The forces are those of its calculated antiferromagnetic order at 0 K.", "The remaining notes are on the crystal's structure and ground state.", "The Cu ions lie on a symmetry axis and, by a rough count from the net moment, may have their d level partly filled, and no run started from a Jahn–Teller distortion that alternates from ion to ion. So r²SCAN could have missed a gap that needs such a distortion, or an order of the orbitals or charges."]}, "run_times": {"this_property": ["Our DFT code, r²SCAN single point, 38 runs (spin-polarised): from 21 s (12 atoms, 512 k-points) to 2.4 min (24 atoms, 256 k-points) on 16 vCPUs (AMD EPYC), summing to 57 min.", "phonopy, phonon spectrum and thermal properties from given force constants (12 atoms): 2 s on 4 vCPUs (AMD EPYC).", "phonopy, phonon density of states from given force constants (12 atoms): 2 s on 4 vCPUs (AMD EPYC).", "phonopy, phonon dispersion from given force constants (12 atoms): 2 s on 4 vCPUs (AMD EPYC).", "Together these used 15 vCPU-hours."]}}